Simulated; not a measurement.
{"series": "Sc(Me-amd)2* + H* → Sc(Me-amd)* + HMe-amd* (HMe-amd is N,N'-dimethylacetamidine, C4H10N2) (Me-amd is N,N'-dimethylacetamidinate, C4H9N2), on the clean faces of conductors", "what_changes": "the face", "about": "These values are gathered from the members' own records, and the series may have further members that aren't given here. A pair of members is compared in the methods that have both. The methods disagree on it if two put it in opposite orders, each by more than any stated margin, and it's otherwise too close to tell if one is within that margin. Signs are counted likewise. A percentage is null where the mean size is within the margin. Agreement between methods doesn't show that they're right.", "quantities": [{"quantity": "the reaction's energy, in eV", "methods_and_checks": ["Plane-wave PAW DFT. rev-vdW-DF2 made the structures and vibrations, from starts that learned potentials proposed, and r²SCAN+rVV10, optB88-vdW and RPBE are single points on those structures. optB88-vdW is close kin to rev-vdW-DF2, so their agreement shows little, and RPBE has no dispersion, so it binds large fragments too weakly. A star marks what is adsorbed. Each fragment is alone in its cell on a clean face, where a film that grows is crowded and rough. Energies are electronic, with no zero-point energy unless they say so. Against 9 binding energies of H, O and small molecules on Ru, Rh and Ir, derived from measurements, the mean absolute error was 0.33 eV (29% of the mean size) in rev-vdW-DF2, 0.49 (43%) in r²SCAN+rVV10, 0.33 (29%) in optB88-vdW and 0.29 (25%) in RPBE. In rev-vdW-DF2, all of them were too strong. RPBE's error is mostly that of NH₃ and two alkanes, which it binds too weakly or not at all. In rev-vdW-DF2, 7 differences between them of over 0.2 eV (0.61 on average) were 25% off, and 100% had the right sign. So rev-vdW-DF2 missed our pass mark (0.2 eV and 25%, with differences under 50% off and 85% right in sign). Trends between faces are barely tested. No measured case had a halogen, a precursor or a large ligand, or was on Mo or a compound. In all 26 whole reactions that were checked against tabulated enthalpies (of metal halides, carbonyls and RuO₄), all four methods put the way from the gaseous precursor to the film too far uphill, by a mean 1.6 to 1.9 eV a molecule (47% to 57% of the mean size). Their spread doesn't show this error, and how it's shared among the steps is unknown."], "members": [{"member": "Al₃Sc(111)", "rev-vdW-DF2": 1.11, "r²SCAN+rVV10": 1.1, "optB88-vdW": 1.22, "RPBE": 1.33}, {"member": "ScSi(010)", "rev-vdW-DF2": 2.55, "r²SCAN+rVV10": 2.53, "optB88-vdW": 2.6, "RPBE": 2.18}], "agreement": {"margin": 0.05, "all methods but RPBE": {"on_each_member's_sign": {"agree": 2, "disagree": 0}, "on_each_pair's_order": {"agree": 1, "disagree": 0}}, "all methods": {"on_each_member's_sign": {"agree": 2, "disagree": 0}, "on_each_pair's_order": {"agree": 1, "disagree": 0}}, "r²SCAN+rVV10 against rev-vdW-DF2": {"on_each_member's_sign": {"agree": 2, "disagree": 0}, "on_each_pair's_order": {"agree": 1, "disagree": 0}, "mean_difference": -0.015, "mean_absolute_difference_as_percent_of_the_mean_size": 0.8, "mean_absolute_difference_in_changes_between_members_as_percent_of_their_mean_size": 0.7}, "optB88-vdW against rev-vdW-DF2": {"on_each_member's_sign": {"agree": 2, "disagree": 0}, "on_each_pair's_order": {"agree": 1, "disagree": 0}, "mean_difference": 0.08, "mean_absolute_difference_as_percent_of_the_mean_size": 4.4, "mean_absolute_difference_in_changes_between_members_as_percent_of_their_mean_size": 4.2}, "RPBE against rev-vdW-DF2": {"on_each_member's_sign": {"agree": 2, "disagree": 0}, "on_each_pair's_order": {"agree": 1, "disagree": 0}, "mean_difference": -0.075, "mean_absolute_difference_as_percent_of_the_mean_size": 16.1, "mean_absolute_difference_in_changes_between_members_as_percent_of_their_mean_size": 41.0}}}, {"quantity": "the barrier, as the rise from the reactants to the highest of them, the top and the products, in eV", "methods_and_checks": ["Plane-wave PAW DFT. rev-vdW-DF2 made the structures and vibrations, from starts that learned potentials proposed, and r²SCAN+rVV10, optB88-vdW and RPBE are single points on those structures. optB88-vdW is close kin to rev-vdW-DF2, so their agreement shows little, and RPBE has no dispersion, so it binds large fragments too weakly. A star marks what is adsorbed. Each fragment is alone in its cell on a clean face, where a film that grows is crowded and rough. Energies are electronic, with no zero-point energy unless they say so. Against 15 barriers of small molecules on Ru, Rh, Ir and NiAl, derived from measurements (three are those of functionals that match molecular beams, one of them RPBE), the mean absolute error was 0.41 eV (46% of the mean size) in rev-vdW-DF2, 0.50 (55%) in r²SCAN+rVV10, 0.35 (39%) in optB88-vdW and 0.16 (18%) in RPBE. On average rev-vdW-DF2 put the 7 from the gas 0.56 eV (77%) too low, the 5 splittings on the surface 0.29 eV (31%) too low and the 3 recombinations 0.28 eV (22%) too high. In rev-vdW-DF2, 29 differences between them of over 0.2 eV (0.87 on average) were 58% off, and 86% had the right sign. So rev-vdW-DF2 missed our pass mark (0.2 eV and 25%, with differences under 50% off and 85% right in sign). RPBE met it. Trends between faces are barely tested. No measured case had a halogen, a precursor or a large ligand, or was on Mo or a silicide. In all 26 whole reactions that were checked against tabulated enthalpies (of metal halides, carbonyls and RuO₄), all four methods put the way from the gaseous precursor to the film too far uphill, by a mean 1.6 to 1.9 eV a molecule (47% to 57% of the mean size). Their spread doesn't show this error, and how it's shared among the steps is unknown."], "members": [{"member": "Al₃Sc(111)", "r²SCAN+rVV10": 2.25, "optB88-vdW": 2.21, "RPBE": 2.31}, {"member": "ScSi(010)", "rev-vdW-DF2": 2.88, "r²SCAN+rVV10": 2.95, "optB88-vdW": 2.95, "RPBE": 2.65}]}]}